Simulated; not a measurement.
{"material": "amorphous Si₆₆Mg₃₄ oxynitride with 52% N", "family": "silicate glasses and oxynitrides", "design": {"base": "Si", "second": "Mg", "second_percent": 34, "third": null, "third_percent": 0, "fourth": null, "fourth_percent": 0, "nitrogen": 52}, "nominal_atomic_percent": {"Mg": 14.67, "N": 29.56, "O": 27.29, "Si": 28.48}, "method": "One cell of this glass, which learned potentials quenched from the melt and DFT then relaxed. One cell's values scatter about the glass's. Springs kept the hot anions from pairing. So fast a quench leaves more disorder than a real glass has, and the composition may really crystallise or unmix. VASP then calculated the cells in r²SCAN+rVV10 at one k-point, without spin. A cell counts as relaxed if no force is over 0.15 eV/Å. A learned potential proposes how the ions follow a strain or a field, and directions in which it slides are pinned. That can leave one cell's modulus a fifth too high. The moduli are Voigt's averages, an upper bound. Neighbours are counted within 1.32 times the cation's usual distance to its three nearest anions, and their means are over the cations. The mean bond length averages each kind of bond's median. The formation energy is from the elements' crystals and molecules, whose runs had their own cutoff and k-meshes, with no correction. The electrons' responses are plain r²SCAN's. The spectrum is of independent electrons on a finer mesh, with the empty bands raised by HSE06's shift. Tauc's line is fitted where α is 30,000 to 200,000 per cm, and no gap is given where it ends well below the cells' lowest transitions. The index is at 633 nm, from ε∞ in a finite field, with that spectrum's dispersion.", "check_against_measurements": {"summary": "Against measurements on dense films and bulk glasses of oxides and oxynitrides, this method's mean error, and its root-mean-square error in a change, were: density 1% low and 5% (45 cases); Young's modulus 18% low and 21% (29 cases); index 1% high and 3% (34 cases); dielectric constant κ 3% low and 37% (76 cases); Tauc gap 13% low and 23% (31 cases, and 1 with no value). Over amorphous materials of all sorts, they were 1% high and 2% for 50 bond lengths, and 1% high and 13% for 53 coordination numbers. No formation energy or thermal conductivity was compared.", "properties": {"density": {"bar": "met", "least_change_taken_as_resolved": "12%"}, "Young's modulus": {"bar": "missed, with an error in a change of 21% (23% among films), against a bar of 11% and 64% for predicting no change", "least_change_taken_as_resolved": "26%"}, "refractive index": {"bar": "missed, with an error in a change of 4.1% among films, against a bar of 3.5% and 19% for predicting no change", "least_change_taken_as_resolved": "7%"}, "dielectric constant κ": {"bar": "missed, with an error in a change of 37% (45% among films), against a bar of 15% and 90% for predicting no change", "least_change_taken_as_resolved": "57%"}, "Tauc gap": {"bar": "missed, with an error in a change of 23%, against a bar of 9% and 39% for predicting no change", "least_change_taken_as_resolved": "26%"}, "mean bond length": {"bar": "missed, with an error in a change of 2.7% among films, against a bar of 2% and 22% for predicting no change", "least_change_taken_as_resolved": "4%"}, "mean coordination number": {"bar": "missed, with an error in a change of 13% (15% among films), against a bar of 10% and 69% for predicting no change", "least_change_taken_as_resolved": "17%"}}}, "atoms_in_the_cell": {"Mg": 15, "N": 30, "O": 28, "Si": 29}, "density_g_per_cm3": 2.848, "youngs_modulus_gpa": 151.246, "mean_coordination": 4.295, "mean_bond_length_angstrom": 1.856, "formation_energy_ev_per_atom": -1.985, "static_dielectric_constant": 8.033, "refractive_index": 1.8, "tauc_gap_ev": 5.043, "bulk_modulus_gpa": 110.167, "shear_modulus_gpa": 59.49, "electronic_dielectric_constant": 3.168, "hse06_gap_between_levels_at_gamma_ev": 3.991, "failures": [], "structure_from_the_learned_potential": {"cubic_cell_side_angstrom": 10.628, "positions_angstrom": {"Mg": [[9.039, 3.996, 0.838], [9.308, 5.839, 8.838], [5.57, 1.978, 5.615], [4.852, 1.223, 2.758], [7.47, 0.745, 7.634], [10.053, 6.553, 2.622], [2.516, 6.545, 3.686], [5.804, 2.835, 0.087], [4.869, 4.261, 7.399], [4.366, 7.449, 8.66], [10.627, 6.956, 5.635], [7.195, 8.964, 9.872], [3.912, 9.014, 1.147], [1.338, 1.284, 2.996], [0.138, 0.24, 0.006]], "N": [[5.909, 0.178, 6.447], [3.496, 2.2, 6.448], [10.448, 8.319, 7.188], [0.682, 4.278, 9.391], [0.247, 5.065, 1.405], [3.263, 0.208, 8.172], [6.044, 4.297, 9.215], [4.48, 6.231, 6.631], [8.603, 10.379, 0.388], [3.135, 2.698, 9.367], [3.394, 10.231, 5.436], [5.315, 5.288, 1.101], [1.039, 1.042, 5.212], [7.42, 4.733, 2.963], [10.594, 10.517, 2.439], [9.772, 2.137, 10.374], [0.871, 1.992, 7.949], [8.708, 7.0, 4.187], [8.838, 3.636, 8.248], [6.432, 8.086, 5.347], [0.124, 6.916, 9.715], [9.939, 2.961, 5.881], [7.714, 9.234, 7.829], [7.785, 9.42, 2.946], [1.028, 9.508, 9.384], [1.767, 2.525, 1.229], [7.138, 1.695, 9.38], [7.489, 2.521, 1.247], [2.657, 5.447, 10.429], [4.913, 9.768, 2.95]], "O": [[9.469, 0.478, 7.061], [4.451, 1.947, 1.02], [3.617, 8.721, 9.902], [1.853, 6.047, 5.536], [0.907, 3.242, 3.463], [10.07, 8.312, 1.756], [0.807, 7.644, 3.691], [2.862, 4.735, 7.766], [2.652, 0.305, 0.173], [3.394, 7.188, 1.82], [6.403, 7.349, 2.428], [3.813, 7.808, 4.522], [5.254, 5.785, 4.048], [9.871, 5.631, 6.935], [3.218, 1.584, 3.733], [7.834, 4.682, 5.7], [6.218, 2.282, 3.749], [6.439, 2.922, 7.068], [2.337, 9.475, 2.914], [8.757, 9.404, 5.378], [9.855, 4.893, 4.085], [2.778, 4.863, 2.434], [8.037, 5.506, 10.549], [6.103, 7.057, 9.591], [5.967, 9.274, 0.702], [2.253, 7.308, 7.913], [4.91, 8.838, 7.417], [8.943, 2.554, 3.424]], "Si": [[8.285, 5.412, 4.313], [0.717, 9.014, 2.769], [6.405, 9.165, 6.715], [10.129, 3.284, 4.25], [4.283, 10.335, 6.89], [7.427, 2.927, 2.877], [9.121, 9.765, 1.891], [2.625, 9.909, 9.463], [6.075, 5.776, 2.602], [6.418, 5.61, 10.239], [0.075, 1.504, 6.474], [0.748, 8.043, 8.588], [2.666, 1.81, 7.92], [7.152, 3.182, 8.522], [3.598, 5.724, 1.197], [10.384, 2.9, 9.01], [1.434, 3.926, 2.026], [8.227, 1.427, 0.075], [2.995, 1.919, 0.325], [7.895, 8.435, 4.404], [0.838, 5.648, 10.497], [2.712, 1.222, 5.242], [3.664, 9.375, 4.007], [9.234, 9.404, 6.956], [2.381, 4.227, 9.248], [2.765, 6.143, 6.842], [6.272, 9.002, 2.249], [5.087, 6.968, 5.219], [9.134, 4.239, 6.658]]}}, "structure_relaxed_by_dft": {"cubic_cell_side_angstrom": 10.608, "positions_angstrom": {"Mg": [[9.033, 3.969, 0.836], [9.268, 5.85, 8.822], [5.568, 1.973, 5.594], [4.859, 1.222, 2.752], [7.451, 0.746, 7.61], [10.031, 6.537, 2.617], [2.507, 6.523, 3.685], [5.791, 2.812, 0.061], [4.858, 4.238, 7.37], [4.352, 7.428, 8.651], [0.001, 6.938, 5.614], [7.186, 8.931, 9.849], [3.904, 8.996, 1.143], [1.348, 1.283, 2.987], [0.138, 0.249, 0.008]], "N": [[5.893, 0.17, 6.432], [3.502, 2.193, 6.441], [10.437, 8.304, 7.156], [0.686, 4.275, 9.378], [0.257, 5.056, 1.408], [3.259, 0.21, 8.162], [6.029, 4.294, 9.182], [4.471, 6.209, 6.617], [8.594, 10.354, 0.374], [3.134, 2.691, 9.361], [3.375, 10.206, 5.433], [5.304, 5.277, 1.096], [1.039, 1.056, 5.196], [7.407, 4.723, 2.949], [10.563, 10.507, 2.454], [9.754, 2.135, 10.36], [0.873, 1.999, 7.928], [8.689, 6.992, 4.177], [8.821, 3.635, 8.239], [6.416, 8.068, 5.339], [0.115, 6.912, 9.696], [9.9, 2.952, 5.869], [7.705, 9.213, 7.815], [7.768, 9.409, 2.936], [1.015, 9.495, 9.358], [1.755, 2.509, 1.239], [7.122, 1.69, 9.354], [7.463, 2.51, 1.235], [2.656, 5.446, 10.409], [4.896, 9.746, 2.938]], "O": [[9.452, 0.482, 7.051], [4.448, 1.937, 1.022], [3.597, 8.694, 9.885], [1.843, 6.012, 5.523], [0.926, 3.251, 3.475], [10.056, 8.296, 1.753], [0.803, 7.625, 3.695], [2.859, 4.713, 7.749], [2.631, 0.302, 0.179], [3.374, 7.183, 1.827], [6.392, 7.34, 2.409], [3.798, 7.79, 4.514], [5.245, 5.775, 4.037], [9.85, 5.629, 6.924], [3.227, 1.576, 3.727], [7.806, 4.687, 5.698], [6.226, 2.265, 3.746], [6.432, 2.905, 7.044], [2.322, 9.468, 2.926], [8.737, 9.392, 5.365], [9.835, 4.892, 4.086], [2.786, 4.85, 2.436], [8.03, 5.484, 10.531], [6.099, 7.046, 9.566], [5.954, 9.269, 0.686], [2.249, 7.288, 7.898], [4.9, 8.814, 7.413], [8.946, 2.559, 3.389]], "Si": [[8.26, 5.407, 4.305], [0.703, 9.005, 2.783], [6.394, 9.142, 6.709], [10.118, 3.279, 4.245], [4.273, 10.311, 6.881], [7.419, 2.922, 2.861], [9.102, 9.753, 1.882], [2.612, 9.887, 9.447], [6.064, 5.767, 2.592], [6.409, 5.596, 10.218], [0.072, 1.508, 6.461], [0.741, 8.029, 8.563], [2.661, 1.813, 7.91], [7.14, 3.176, 8.498], [3.596, 5.719, 1.196], [10.365, 2.901, 8.998], [1.437, 3.919, 2.03], [8.208, 1.419, 0.068], [2.989, 1.914, 0.333], [7.873, 8.425, 4.391], [0.834, 5.646, 10.476], [2.712, 1.224, 5.234], [3.652, 9.361, 4.002], [9.218, 9.387, 6.942], [2.381, 4.221, 9.235], [2.759, 6.121, 6.828], [6.259, 8.994, 2.235], [5.076, 6.953, 5.212], [9.109, 4.236, 6.65]]}}, "run_times": ["melt and quench on the learned potential PET-MAD-S 1.6 (with VASP's single points, to correct its pressure), 6 runs (100 to 102 atoms): 5,086 to 6,679 s each on 4 vCPUs (AMD EPYC).", "r²SCAN+rVV10 relaxation in VASP, 6 runs (100 to 102 atoms): 227 to 506 s each on 16 vCPUs (AMD EPYC, Intel Xeon).", "r²SCAN response to a field in VASP, 4 runs (100 to 102 atoms): 449 to 1,122 s each on 16 vCPUs (AMD EPYC, Intel Xeon).", "r²SCAN+rVV10 force constants in VASP, 4 runs (100 to 102 atoms): 356 to 577 s each on 16 vCPUs (AMD EPYC).", "r²SCAN+rVV10 elastic constants in VASP, 6 runs (100 to 102 atoms): 601 to 1,084 s each on 16 vCPUs (AMD EPYC, Intel Xeon).", "HSE06 levels in VASP, 4 runs (100 to 102 atoms): 115 to 190 s each on 16 vCPUs (AMD EPYC).", "r²SCAN optical spectrum in VASP, 4 runs (100 to 102 atoms): 376 to 734 s each on 16 vCPUs (AMD EPYC)."]}